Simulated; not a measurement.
{"formula": "TiMo2Si6", "space_group": "C222", "property": "orbital make-up of the electronic states", "method": {"name": "r²SCAN, with Löwdin's projections of the states", "program": "our DFT code", "known_error": "In our tests on 61 crystals, our DFT code and VASP agreed within 0.05 eV on a centre and 1 point on a share nine times in ten, but another choice of orbitals often changes a share by 10 to 60% of itself, and typically moves a centre by 0.1 eV, or by 0.3 for an early metal's d and 0.7 for a metal's p."}, "notes": ["Our DFT code projects the states on free atoms' orbitals, made orthogonal by Löwdin's method, and our own script averages over energy, so counts and shares are approximate.", "A shell's centre is the mean energy of the middle 80% of its filled states, over all its element's atoms, and its marks are the means around their 10% and 90% points. Its count includes its share of the bonds, so a formally empty shell has one too.", "Energies are from the Fermi level, and states are counted down to −17 eV. A shell may have gaps between its marks, so its centre is a mean and needn't be a level. Weight in a distant band can pull a mark far out, and the centre too.", "Densities of states are of both spins, and are converged to about 5%, except beside narrow peaks and in dips. Those at the Fermi level are averaged over about 0.1 eV, so beside a steep edge they take in its tail.", "The rest of the states lies in shells that aren't named, such as most elements' outer s, or in no orbital, as between the atoms. Most metals' empty p shells aren't projected on, so their neighbours' counts and shares take in part of that weight."], "structure": {"cell": {"a": 4.678, "b": 8.051, "c": 6.455}, "sites": [["Ti", "2a", 0, 0, 0], ["Mo", "4k", 0.25, 0.25, 0.6683], ["Si", "4g", 0, 0.3433, 0], ["Si", "8l", 0.2427, 0.4174, 0.3315]], "relaxed_in": "r²SCAN", "starting_structure": "a calculated one from the Materials Project"}, "values": {"filled_shells": {"Ti 3d": {"electrons_per_atom": 3.2, "centre_eV": -2.29, "lower_mark_eV": -6.6, "upper_mark_eV": -0.4}, "Mo 4d": {"electrons_per_atom": 5.7, "centre_eV": -3.22, "lower_mark_eV": -7.3, "upper_mark_eV": -1.0}, "Si 3p": {"electrons_per_atom": 2.7, "centre_eV": -4.81, "lower_mark_eV": -10.1, "upper_mark_eV": -1.8}}, "states_at_the_fermi_level_per_eV_per_atom": 0.33, "mean_states_per_eV_per_atom_in_ranges_from_the_fermi_level": {"−1.5 to 0 eV": 0.3, "−0.3 to 0 eV": 0.32, "0 to 0.3 eV": 0.35, "0 to 1.5 eV": 0.26}, "shares_at_the_fermi_level_percent": {"Mo 4d": 40, "Ti 3d": 36, "Si 3p": 16, "the rest": 8}, "states_at_the_fermi_level_per_eV_per_atom_of_its_element": {"Ti 3d": 1.08, "Mo 4d": 0.61, "Si 3p": 0.079}}, "ground_state": {"method": "r²SCAN", "program": "our DFT code", "energy_above_hull_meV_per_atom": 26, "magnetic_order": "none"}, "notes_on_the_results": {"notes": ["Within 1.5 eV of the Fermi level the density of states, per eV and atom and averaged over about 0.1 eV, is highest (0.49) at +1.30 eV. Within 1.5 eV of the Fermi level it is lowest (0.042) at +0.90 eV."]}, "run_times": {"this_property": ["Our DFT code, r²SCAN single point with density of states (9 atoms, 486 k-points, 2,560-point k-mesh for the density of states): 27 s on 16 vCPUs (AMD EPYC)."]}}